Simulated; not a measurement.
{"material": "Im-3m Nb(111) on P-3m1 Ta₂C(0001)", "family": "joints between two conductors", "design": {"substrate": "Ta2C", "film": "Nb", "fit": 1}, "method": "One abrupt interface between two stoichiometric slabs in vacuum, at 0 K, with the film strained to the substrate. Indices are on the axes of each space group's standard setting. Each crystal was relaxed beforehand in r²SCAN+rVV10 in VASP. The learned potential PET-MAD ranked its faces and endings, and with D3 chose the arrangement, and but for magnetic metals and some other magnets set the film's thinning and inner displacements and each slab's far face, which DFT holds as they are. r²SCAN+rVV10 in our DFT code (PAW, 480 eV, dipole correction) relaxed up to 6 Å on each side of the interface, and the same atoms of each slab alone, for up to three pairs of endings. The values are those of the pair with the highest work of separation less the cost of its two cuts, which is the potential's less what the bare slabs gain in DFT.", "check_against_measurements": {"summary": "The works were compared with published values for 30 pairs. The 6 pairs of solid elements, whose values rest on estimated surface energies, were 0.27 J/m² off (root mean square), but the 24 of a metal on a carbide, nitride or boride, mostly measured as liquid drops and then raised by 28% (the median by which the solid metals' calculated surface energies exceed their liquids' measured surface tensions), were 1.3 J/m² too high on average, and their differences hardly beat predicting none (1.15 against 1.26 J/m²). The work functions of 41 faces, nearly all of elements, were 0.31 eV off, and 0.11 eV too low on average. Works between other compounds, and the distance, are unchecked. About a fifth of the library was added after this comparison: most of its magnets, ordered alloys and semimetals, every crystal of over 24 atoms, and those with Pr, Nd or a noble gas.", "properties": {"work of separation": {"bar": "missed, with an error in a change of 1.18 J/m², against a bar of 0.45 and 1.44 for predicting no change", "least_change_taken_as_resolved": "1.45 J/m²"}, "contact potential": {"bar": "missed, with an error in a change of 0.41 eV, against a bar of 0.30 and 0.82 for predicting no change", "least_change_taken_as_resolved": "0.45 eV"}}}, "warnings": ["Nothing tests how far the two crystals would react in time, or whether this interface could be grown. Other faces, endings or oxygen contents can give very different values."], "substrate": {"formula": "Ta2C", "space_group": "P-3m1", "lattice_lengths_A": [3.103, 3.103, 4.935], "face": "(0001)", "cells_in_the_ending": 1, "outer_planes_before_relaxing": "Ta, C at 1.3 Å, Ta at 2.5 Å", "on_the_relaxed_bare_face": "each element's outermost atom lies at a depth of 0.0 Å for Ta and 1.2 Å for C", "bare_work_function_eV": 5.05}, "film": {"formula": "Nb", "space_group": "Im-3m", "lattice_lengths_A": [3.294, 3.294, 3.294], "face": "(111)", "cells_in_the_ending": 1, "outer_planes_before_relaxing": "Nb, Nb at 1.0 Å, Nb at 1.9 Å, Nb at 2.9 Å", "note": "The lattice lengths are the unstrained crystal's, and the bare levels the strained film's.", "bare_work_function_eV": 3.91}, "fit": "4 cells of Nb(111) on 9 of Ta₂C(0001), with [1-10] along [11-20], in 75.0 Å² and 133 atoms; the film is strained by −0.1% and −0.1% in the plane and +0.4% along its normal", "values": {"work_of_separation_J_per_m2": 4.22, "shortest_distance_across_A": 2.65, "contact_potential_eV": -1.14}, "standard_errors": {}, "definitions": {"work_of_separation_J_per_m2": "The energy to part the interface into two relaxed slabs, with the film still strained.", "shortest_distance_across_A": "The shortest distance between an atom of the substrate and one of the film.", "contact_potential_eV": "The film's work function less the substrate's, on the bare faces that join."}, "search": ["the learned potential PET-MAD, with D3's dispersion, relaxed 32 placings, and has a work of separation of 4.76 J/m² for this one", "Ta₂C ends, before relaxing and in one cell of its face, in Ta, C at 1.3 Å, Ta at 2.5 Å"], "other_endings": [], "bonding": "shortest distance across 2.65 Å (Nb–Ta, the film's atom first); contacts within 1.17 times their covalent radii and 0.7 Å of both atoms' shortest: Nb–Ta 24.0 per nm² at 2.65–3.08 Å", "structure": {"cell_A": [[9.308, 0.0, 0.0], [-4.654, 8.061, 0.0], [0.0, 0.0, 38.4]], "symbols": "Ta C Ta Ta C Ta Ta C Ta Ta C Ta Ta C Ta Ta C Ta Ta C Ta Ta C Ta Ta C Ta Ta C Ta Ta C Ta Ta C Ta Ta C Ta Ta C Ta Ta C Ta Ta C Ta Ta C Ta Ta C Ta Ta C Ta Ta C Ta Ta C Ta Ta C Ta Ta C Ta Ta C Ta Ta C Ta Ta C Ta Ta C Ta Nb Nb Nb Nb Nb Nb Nb Nb Nb Nb Nb Nb Nb Nb Nb Nb Nb Nb Nb Nb Nb Nb Nb Nb Nb Nb Nb Nb Nb Nb Nb Nb Nb Nb Nb Nb Nb Nb Nb Nb Nb Nb Nb Nb Nb Nb Nb Nb Nb Nb Nb Nb", "substrate_atoms": 81, "positions_from_the_learned_potential_A": [[1.55, 0.9, 6.54], [0.0, 0.0, 7.81], [0.01, 1.8, 9.05], [1.55, 0.9, 11.47], [0.0, 0.0, 12.72], [0.0, 1.79, 13.97], [1.55, 0.92, 16.39], [0.0, 0.04, 17.59], [0.0, 1.74, 19.01], [0.0, 3.59, 6.54], [-1.55, 2.69, 7.81], [-1.55, 4.48, 9.05], [0.0, 3.58, 11.47], [-1.55, 2.69, 12.72], [-1.55, 4.48, 13.97], [0.0, 3.58, 16.49], [-1.55, 2.69, 17.73], [-1.59, 4.5, 19.01], [-1.55, 6.27, 6.54], [-3.1, 5.38, 7.81], [-3.1, 7.17, 9.05], [-1.55, 6.27, 11.47], [6.21, 5.37, 12.72], [-3.1, 7.17, 13.97], [-1.52, 6.26, 16.39], [-3.06, 5.35, 17.59], [-3.13, 7.14, 18.73], [4.66, 0.9, 6.54], [3.11, 0.0, 7.81], [3.11, 1.8, 9.05], [4.65, 0.9, 11.47], [3.1, -0.0, 12.72], [3.1, 1.79, 13.97], [4.65, 0.89, 16.39], [3.11, 0.0, 17.6], [3.14, 1.77, 18.92], [3.1, 3.59, 6.54], [1.56, 2.69, 7.81], [1.56, 4.48, 9.05], [3.1, 3.58, 11.47], [1.55, 2.69, 12.72], [1.55, 4.48, 13.97], [3.08, 3.56, 16.39], [1.55, 2.69, 17.73], [1.6, 4.5, 19.01], [1.55, 6.27, 6.54], [0.0, 5.38, 7.81], [0.01, 7.17, 9.05], [1.55, 6.27, 11.47], [0.0, 5.37, 12.72], [0.0, 7.17, 13.97], [1.52, 6.25, 16.39], [0.0, 5.37, 17.73], [0.0, 7.2, 18.92], [7.76, 0.9, 6.54], [6.21, 0.0, 7.81], [6.21, 1.8, 9.05], [7.76, 0.9, 11.47], [6.21, -0.0, 12.72], [6.21, 1.79, 13.97], [7.75, 0.92, 16.39], [1.55, 8.06, 17.6], [6.17, 1.77, 18.92], [6.21, 3.59, 6.54], [4.66, 2.69, 7.81], [4.66, 4.48, 9.05], [6.21, 3.58, 11.47], [4.65, 2.69, 12.72], [4.65, 4.48, 13.97], [6.23, 3.56, 16.39], [4.66, 2.68, 17.6], [4.66, 4.51, 18.73], [4.66, 6.27, 6.54], [3.11, 5.38, 7.81], [3.11, 7.17, 9.05], [4.65, 6.27, 11.47], [3.1, 5.37, 12.72], [3.1, 7.17, 13.97], [4.65, 6.27, 16.32], [3.07, 5.35, 17.59], [3.14, 7.14, 18.73], [2.32, 7.62, 31.86], [2.32, 4.94, 31.16], [4.65, 6.28, 30.35], [2.32, 7.62, 29.29], [2.32, 4.94, 28.37], [4.64, 6.28, 27.41], [2.32, 7.62, 26.46], [2.33, 4.94, 25.51], [4.64, 6.27, 24.52], [2.32, 7.62, 23.65], [2.35, 4.94, 22.58], [4.65, 6.27, 21.43], [2.29, 7.63, 21.1], [-2.34, 7.62, 31.86], [-2.33, 4.94, 31.16], [-0.01, 6.28, 30.35], [-2.34, 7.62, 29.29], [-2.34, 4.94, 28.37], [-0.01, 6.28, 27.41], [-2.33, 7.62, 26.46], [-2.35, 4.94, 25.51], [-0.01, 6.29, 24.52], [-2.34, 7.62, 23.65], [-2.36, 4.94, 22.58], [-0.01, 6.2, 21.68], [-2.29, 7.64, 21.1], [4.64, 3.59, 31.86], [4.65, 0.9, 31.16], [6.97, 2.25, 30.35], [4.64, 3.59, 29.29], [4.64, 0.9, 28.37], [6.97, 2.25, 27.41], [4.65, 3.59, 26.46], [4.64, 0.9, 25.45], [6.96, 2.24, 24.52], [4.65, 3.59, 23.65], [4.65, 0.9, 22.28], [7.04, 2.27, 21.67], [4.65, 3.54, 21.1], [-0.01, 3.59, 31.86], [-0.01, 0.9, 31.16], [2.32, 2.25, 30.35], [-0.01, 3.59, 29.29], [-0.01, 0.9, 28.37], [2.32, 2.25, 27.41], [-0.01, 3.59, 26.46], [-0.01, 0.88, 25.51], [2.33, 2.24, 24.52], [-0.01, 3.59, 23.75], [-0.0, 0.87, 22.58], [2.26, 2.27, 21.68], [-0.0, 3.58, 21.13]], "relaxed_positions_A": [[1.55, 0.9, 6.54], [0.0, 0.0, 7.81], [0.01, 1.8, 9.05], [1.55, 0.9, 11.47], [0.0, 0.0, 12.72], [0.0, 1.79, 13.97], [1.57, 0.9, 16.42], [0.02, 0.01, 17.64], [0.01, 1.76, 19.01], [0.0, 3.59, 6.54], [-1.55, 2.69, 7.81], [-1.55, 4.48, 9.05], [0.0, 3.58, 11.47], [-1.55, 2.69, 12.72], [-1.55, 4.48, 13.97], [0.03, 3.57, 16.47], [-1.52, 2.69, 17.71], [-1.56, 4.48, 19.01], [-1.55, 6.27, 6.54], [-3.1, 5.38, 7.81], [-3.1, 7.17, 9.05], [-1.55, 6.27, 11.47], [6.21, 5.37, 12.72], [-3.1, 7.17, 13.97], [-1.51, 6.24, 16.42], [-3.07, 5.35, 17.65], [-3.13, 7.14, 18.86], [4.66, 0.9, 6.54], [3.11, 0.0, 7.81], [3.11, 1.8, 9.05], [4.65, 0.9, 11.47], [3.1, 0.0, 12.72], [3.1, 1.79, 13.97], [4.68, 0.88, 16.38], [3.12, -0.01, 17.6], [3.13, 1.77, 18.88], [3.1, 3.59, 6.54], [1.56, 2.69, 7.81], [1.56, 4.48, 9.05], [3.1, 3.58, 11.47], [1.55, 2.69, 12.72], [1.55, 4.48, 13.97], [3.11, 3.56, 16.42], [1.55, 2.68, 17.72], [1.59, 4.48, 19.01], [1.55, 6.27, 6.54], [0.0, 5.38, 7.81], [0.01, 7.17, 9.05], [1.55, 6.27, 11.47], [0.0, 5.37, 12.72], [0.0, 7.17, 13.97], [1.56, 6.24, 16.42], [0.02, 5.34, 17.71], [0.02, 7.18, 18.88], [7.76, 0.9, 6.54], [6.21, 0.0, 7.81], [6.21, 1.8, 9.05], [7.76, 0.9, 11.47], [6.21, 0.0, 12.72], [6.21, 1.79, 13.97], [7.78, 0.9, 16.42], [1.57, 8.05, 17.6], [6.2, 1.77, 18.88], [6.21, 3.59, 6.54], [4.66, 2.69, 7.81], [4.66, 4.48, 9.05], [6.21, 3.58, 11.47], [4.65, 2.69, 12.72], [4.65, 4.48, 13.97], [6.25, 3.56, 16.42], [4.67, 2.68, 17.6], [4.67, 4.51, 18.86], [4.66, 6.27, 6.54], [3.11, 5.38, 7.81], [3.11, 7.17, 9.05], [4.65, 6.27, 11.47], [3.1, 5.37, 12.72], [3.1, 7.17, 13.97], [4.68, 6.26, 16.4], [3.1, 5.35, 17.64], [3.15, 7.14, 18.85], [2.36, 7.59, 31.95], [2.36, 4.91, 31.26], [4.69, 6.25, 30.44], [2.36, 7.59, 29.38], [2.36, 4.91, 28.46], [4.68, 6.25, 27.5], [2.36, 7.59, 26.56], [2.35, 4.93, 25.6], [4.66, 6.27, 24.59], [2.38, 7.58, 23.73], [2.38, 4.94, 22.58], [4.67, 6.26, 21.38], [1.93, 7.84, 21.1], [-2.3, 7.59, 31.95], [-2.29, 4.91, 31.26], [0.03, 6.25, 30.44], [-2.3, 7.59, 29.38], [-2.3, 4.91, 28.46], [0.03, 6.25, 27.5], [-2.29, 7.59, 26.56], [-2.34, 4.93, 25.61], [0.0, 6.27, 24.65], [-2.37, 7.57, 23.74], [-2.37, 4.95, 22.58], [0.01, 6.11, 21.75], [-1.9, 7.85, 21.12], [4.68, 3.56, 31.95], [4.69, 0.88, 31.26], [7.02, 2.22, 30.44], [4.68, 3.56, 29.38], [4.68, 0.88, 28.46], [7.01, 2.22, 27.5], [4.69, 3.56, 26.56], [4.67, 0.89, 25.66], [6.98, 2.23, 24.64], [4.67, 3.64, 23.74], [4.67, 0.88, 22.84], [7.12, 2.31, 21.75], [4.66, 3.08, 21.12], [0.03, 3.56, 31.95], [0.03, 0.88, 31.26], [2.36, 2.22, 30.44], [0.03, 3.56, 29.38], [0.03, 0.88, 28.46], [2.36, 2.22, 27.5], [0.03, 3.56, 26.56], [0.0, 0.87, 25.6], [2.36, 2.22, 24.66], [0.01, 3.58, 23.84], [0.01, 0.83, 22.58], [2.22, 2.3, 21.76], [0.02, 3.57, 21.17]], "largest_force_eV_per_A": 0.063}, "run_times": ["structure search with the learned potential PET-MAD and D3 (133 atoms): 137 s on 16 vCPUs (Intel Xeon).", "r²SCAN+rVV10 relaxation of a slab in our DFT code, 3 runs (52 to 133 atoms): 41 to 808 s each on 16 vCPUs (AMD EPYC).", "r²SCAN+rVV10 single point of a slab in our DFT code, 3 runs (52 to 133 atoms): 53 to 230 s each on 16 vCPUs (AMD EPYC)."]}